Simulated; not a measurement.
{"formula": "TiFePt3", "space_group": "C2/c", "property": "magnetic ground state among collinear orders", "method": {"name": "r²SCAN", "program": "dft", "known_error": "On metals of V to Ni other than oxides and halides in our tests, it told rightly whether a magnet has a net moment or is an antiferromagnet in 82 of 96, made strong magnets' net moments 14% too large on average, and gave moments to 13 of 22 that have no magnetic order. Its competing phases and elements may have used any of our builds. Put on one zero, their energies agreed within 0.13 meV per atom in nine of ten, but about one magnetic run in fifty ended in another state."}, "notes": ["The moments are spins alone, and a site's is that within a sphere whose radius is about 0.4 of its atom's shortest bond.", "A label such as Pt1 counts that element's sites, in the structure's order.", "The values with spin–orbit coupling rest on a further run, with no atom moved and the spins started along c. All the others leave it out.", "Moments that are too large can reverse the polarisation's sign, as they do in iron.", "r²SCAN puts the magnetic metals Cr, Fe and Co too low in energy beside many of their compounds, so one that has been made can seem unstable, most of all where that element is among its competing phases.", "In our tests r²SCAN made most magnetic metals' net moments too large, a few by over half. A weak moment can be several times too large, and even a large one may not be real."], "caution": "Some of these results are doubtful; see the notes after them.", "structure": {"cell": {"a": 4.676, "b": 14.18, "c": 4.668, "beta": 107.61}, "sites": [["Ti", "4e", 0, 0.1465, 0.25], ["Fe", "4e", 0, 0.3553, 0.25], ["Pt", "4e", 0, 0.5548, 0.25], ["Pt", "4e", 0, 0.7486, 0.25], ["Pt", "4e", 0, 0.9433, 0.25]], "relaxed_in": "r²SCAN", "starting_structure": "a calculated one from the Alexandria database"}, "values": {"magnetic_order": "ferromagnetic", "kind_of_order_is_decided_in_this_method": true, "net_moment_μB_per_formula_unit": 3.34, "magnetisation_T": 0.53, "site_moments_μB": {"Ti": -0.25, "Fe": 3.23, "Pt1": 0.18, "Pt2": 0.17, "Pt3": 0.18}, "spin_polarisation_at_fermi_level_percent": -21, "with_spin_orbit": {"sizes_of_spin_moments_μB": {"Ti": 0.24, "Fe": 3.22, "Pt": 0.17}, "net_spin_moment_μB_per_formula_unit": 3.3}, "without_it_on_the_same_k_points": {"sizes_of_spin_moments_μB": {"Ti": 0.25, "Fe": 3.23, "Pt": 0.17}, "net_spin_moment_μB_per_formula_unit": 3.32}, "list_of_orders": [{"order": "parallel spins", "energy_meV_per_magnetic_atom": 0}, {"order": "spins opposed in none of the Fe–Fe pairs at 4.07 Å and all at 4.72 Å", "energy_meV_per_magnetic_atom": 12.7}, {"order": "spins opposed in 1/4 of the Fe–Fe pairs at 4.07 Å and 1/4 at 4.72 Å", "energy_meV_per_magnetic_atom": 32}, {"order": "spins opposed in all of the Fe–Fe pairs at 4.07 Å and none at 4.72 Å", "energy_meV_per_magnetic_atom": 42}]}, "ground_state": {"method": "r²SCAN", "program": "dft", "energy_above_hull_meV_per_atom": 72}, "notes_on_the_results": {"notes": ["By their coarse meshes of k-points, the list's energies can be several meV off.", "The polarisation is averaged over about 0.1 eV, and is negative since it favours the minority spin.", "The opposed moments on Ti are too small to count in the order's name, and over 0.5 μB they would make it ferrimagnetic.", "This is the lowest state found from 12 collinear starts. The list's distances and energies, per Fe, are from rougher runs with fewer k-points, on the structure relaxed from parallel spins. With the two compared states relaxed and with the full k-points, the best other state lies 12.0 meV per Fe higher. The list leaves out further states, from +61 up."]}}